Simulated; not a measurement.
{"formula": "Cs2TlScI6", "space_group": "R-3", "property": "orbital make-up of the electronic states", "method": {"name": "r²SCAN+rVV10, with Löwdin's projections of the states", "program": "our DFT code", "known_error": "In our tests on 61 crystals, our DFT code and VASP agreed within 0.05 eV on a centre and 1 point on a share nine times in ten, but another choice of orbitals often changes a share by 10 to 60% of itself, and typically moves a centre by 0.1 eV, or by 0.3 for an early metal's d and 0.7 for a metal's p."}, "notes": ["Our DFT code projects the states on free atoms' orbitals, made orthogonal by Löwdin's method, and our own script averages over energy, so counts and shares are approximate.", "A shell's centre is the mean energy of the middle 80% of its filled states, over all its element's atoms, and its marks are the means around their 10% and 90% points. Its count includes its share of the bonds, so a formally empty shell has one too.", "Energies are from the valence-band top, and states are counted down to −17 eV. A shell may have gaps between its marks, so its centre is a mean and needn't be a level. Weight in a distant band can pull a mark far out, and the centre too.", "The shares of the highest filled and the lowest empty state are means over any states that are degenerate with them. Those within 0.3 eV can differ, since a flatter band nearby can outweigh that state.", "The rest of the states lies in shells that aren't named, such as most elements' outer s, or in no orbital, as between the atoms. Most metals' empty p shells aren't projected on, so their neighbours' counts and shares take in part of that weight.", "The empty d shell of Cs isn't projected on, so the other atoms' shares take in part of that weight.", "The d shell of Sc is wide enough to take in part of the neighbours' states, so its weight in the filled states can be too high.", "These states are calculated without spin–orbit coupling, which would split Cs 5p, I 5p and Tl 6p.", "The remaining notes are on the crystal's structure and ground state.", "The gap of a halide in r²SCAN+rVV10 is typically 25 to 35% too narrow, by our tests.", "With spin–orbit coupling a gap in r²SCAN+rVV10 is usually too narrow, so it needn't be nearer the real one than the gap without."], "values": {"filled_shells": {"Cs 5p": {"electrons_per_atom": 6.0, "centre_eV": -7.51, "lower_mark_eV": -7.6, "upper_mark_eV": -7.5}, "Tl 6s": {"electrons_per_atom": 2.0, "centre_eV": -3.81, "lower_mark_eV": -5.0, "upper_mark_eV": -0.2}, "Tl 6p": {"electrons_per_atom": 1.0, "centre_eV": null, "lower_mark_eV": null, "upper_mark_eV": -1.0}, "Sc 3d": {"electrons_per_atom": 1.6, "centre_eV": null, "lower_mark_eV": null, "upper_mark_eV": -0.9}, "I 5p": {"electrons_per_atom": 5.5, "centre_eV": -1.32, "lower_mark_eV": -2.5, "upper_mark_eV": -0.4}}, "shares_within_0.3_eV_of_the_valence_band_top_percent": {"I 5p": 81, "Tl 6s": 14, "Sc 3d": 2, "the rest": 2}, "shares_within_0.3_eV_of_the_conduction_band_bottom_percent": {"Sc 3d": 86, "I 5p": 8, "Tl 6p": 2, "the rest": 4}, "shares_of_the_highest_filled_state_percent": {"I 5p": 87, "Tl 6s": 11, "the rest": 2}, "shares_of_the_lowest_empty_state_percent": {"Sc 3d": 80, "Tl 6p": 11, "I 5p": 4, "the rest": 5}}, "structure": {"cell": {"a": 8.91, "c": 19.774}, "sites": [["Cs", "6c", 0, 0, 0.246], ["Tl", "3a", 0, 0, 0], ["Sc", "3b", 0, 0, 0.5], ["I", "18f", 0.0372, 0.4493, 0.25]], "relaxed_in": "r²SCAN+rVV10", "starting_structure": "a calculated one from the Open Quantum Materials Database"}, "ground_state": {"method": "r²SCAN+rVV10", "program": "our DFT code", "energy_above_hull_meV_per_atom": 33, "magnetic_order": "none"}, "notes_on_the_results": {"notes": ["Part of Tl 6p lies far down, among the s bands, which pull its lower mark down to −11.6 eV, and can pull its centre too, which comes out at −3.99 eV, so neither is given as a value.", "Part of Sc 3d lies far down, among the s bands, which pull its lower mark down to −6.6 eV, and can pull its centre too, which comes out at −1.83 eV, so neither is given as a value.", "The highest energy at which Cs 5p holds most of the states is −7.48 eV, and the next band begins 2.35 eV above that."]}, "run_times": {"this_property": ["Our DFT code, r²SCAN+rVV10 single point with density of states (10 atoms, 4×4×4 k-mesh, 8×8×8 k-mesh for the density of states): 32 s on 16 vCPUs (Intel Xeon)."]}}